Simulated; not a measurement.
{"material": "amorphous SiO₂/largely crystalline HfO₂ with an oxide layer of 75% Tc and 25% Zr", "family": "dipole layers between amorphous silica and largely crystalline hafnia", "design": {"dopant": "Tc", "codopant": "Zr", "share": 25}, "added_cations_1e14_per_cm2": {"Tc": 5.44, "Zr": 1.81}, "method": "Learned potentials made this structure. NEP89 quenched the two films, and PET-MAD relaxed them, and then, with every mass set to 25 u, melted the middle of the stack at 5000 K, held it at 3200 K for 4.5 ps, cooled it to 1400 K in 9 ps and then to 100 K, and relaxed it. r²SCAN at 500 eV (PAW, Γ point, dipole correction) then relaxed it for up to 12 steps, towards 0.12 eV/Å. Atoms tagged 0 stayed where the potentials put them, and those tagged 2 moved as one body. The undoped stacks' and crystalline oxides' values were calculated beforehand in the DFT code, with the same PAW files. A threshold shift is the vacuum step of a blank, which is the same stack with a layer of HfO₂, less this stack's. In trials with Tc alone, no chain of bonds joined the silica to the hafnia in 8 of 11 cells. The shift of such a cell is that of two separate faces with the oxide between them, and not of a bonded gate stack.", "check_against_measurements": "This method missed its check: for six elements, differences between mean shifts were 0.32 V off, where 0.25 was allowed and predicting no change gives 0.44. That supports a large change's direction, and not its size. The other quantities are unchecked. No measured shift was compared for Tc. No measured shift was compared for Zr.", "limits": "There is no silicon channel, gate metal or fixed charge, and the layer was put at the interface by hand. The potentials have no explicit long-range electrostatics. PET-MAD's energies favour large dipoles more than r²SCAN's do, so it probably exaggerates differences between layers. The slab's free faces can set its gap. The melt's height is fixed by an assumed volume for each oxide, which the added thickness mostly repeats.", "note": "This is one small glass. Its step scatters from glass to glass by 0.6 to 1.2 V, depending on the layer, so only the mean of many is a prediction. A state's shares are as the DFT code divides it among the atoms, and another division would give other shares.", "zero_of_the_shifts": "The blank only adds HfO₂ to HfO₂, which should shift nothing, yet its vacuum step lies 0.26 ± 0.05 V from that of the stack with no layer, for an unknown cause. So the zero of these shifts is unsure by about that much, and those from the blank were mostly more negative than the measured ones. This layer's mean shift is negative from the blank and positive from the stack with no layer, so the calculation doesn't show which way it moves a threshold.", "r2SCAN": {"vacuum_step_hafnia_less_silica_eV": -2.417, "slab_gap_eV": 0.591, "highest_filled_state_shares": {"O": 0.96, "Si": 0.03, "Hf": 0.0, "Tc": 0.0, "Zr": 0.01}, "lowest_empty_state_shares": {"O": 0.45, "Si": 0.0, "Hf": 0.02, "Tc": 0.52, "Zr": 0.01}, "threshold_shift_V": 0.715, "largest_force_left_eV_per_angstrom": 2.422, "dopants": {"Tc": {"effective_coordination_number": 4.03, "oxygen_bond_angstrom": 1.735, "share_of_its_oxygens_on_Si": 0.11, "share_of_its_oxygens_on_Hf": 0.33}, "Zr": {"effective_coordination_number": 4.87, "oxygen_bond_angstrom": 2.043, "share_of_its_oxygens_on_Si": 0.36, "share_of_its_oxygens_on_Hf": 0.36}}, "Si_O_Si_bridges": 44, "oxygens_on_one_Si": 8, "O_O_bonds": 0}, "structure_from_the_learned_potentials": {"cell_angstrom": [10.5, 10.5, 31.0], "elements": "O O O O O Si Si Si Si O Si Si O O O O O O O O Si Si O O Si Si O O O O Si O O Si Si O O Si O O Si Si Si Si O Si O O O O O O Si Si O O O Si O O O O O Si O O O O O Si O O Hf O Hf Hf Hf Hf O O O O O O O O O O O Hf O O O O O O O O O O O O O O Hf Hf Hf O O O O O Hf Hf Hf O O O O O Hf Hf Hf Hf Hf Hf O Hf O Hf Hf O O O O O Hf Hf O O Hf O O O O O O O O Tc Zr O O O O O O O O Tc O Tc Tc Tc O O O O O O O O Zr O O O Tc", "tags": "011010011110010011100101011000111100001111111011100001110000000000111001221111211121211221222121121212211212212121211212122122221122111121222112111111111111111111111111111111111", "positions_angstrom": [[1.5, 6.109, 8.341], [0.56, 3.537, 9.686], [10.31, 9.746, 11.945], [9.453, 1.032, 5.015], [10.275, 4.661, 11.82], [4.208, 8.184, 6.02], [9.647, 2.476, 5.809], [9.917, 4.533, 10.283], [0.583, 8.339, 11.548], [3.918, 9.678, 10.456], [7.123, 4.087, 9.293], [3.072, 6.487, 8.208], [7.533, 4.379, 7.711], [8.418, 3.997, 10.242], [8.498, 3.562, 5.396], [2.8, 2.696, 7.334], [4.016, 7.185, 14.849], [9.805, 1.139, 13.865], [4.937, 7.387, 11.472], [9.347, 2.106, 7.373], [7.524, 4.675, 6.124], [1.419, 2.492, 10.6], [7.769, 8.031, 7.453], [2.54, 3.17, 11.523], [6.704, 9.218, 7.483], [0.175, 6.947, 8.729], [5.832, 1.416, 12.988], [3.265, 4.152, 5.249], [8.193, 6.123, 5.74], [9.105, 8.671, 5.213], [9.234, 2.341, 14.837], [4.013, 3.148, 13.775], [8.856, 0.723, 9.513], [7.554, 1.304, 10.365], [9.963, 10.041, 5.526], [0.976, 9.902, 5.006], [5.645, 8.907, 6.298], [2.952, 1.328, 8.198], [6.298, 0.302, 10.516], [0.439, 1.688, 11.563], [4.817, 5.932, 10.705], [3.815, 8.579, 11.622], [9.828, 0.784, 12.278], [3.243, 4.06, 12.681], [4.336, 4.925, 11.852], [2.338, 2.895, 5.777], [8.328, 1.29, 11.798], [3.63, 6.397, 9.703], [6.047, 5.208, 9.871], [3.351, 7.867, 7.373], [0.69, 3.065, 5.645], [9.98, 10.101, 7.148], [4.397, 5.188, 5.888], [5.116, 10.262, 9.57], [5.817, 9.026, 8.807], [2.138, 4.967, 13.444], [5.934, 4.643, 5.684], [2.359, 10.478, 5.622], [3.961, 5.355, 7.456], [3.424, 9.337, 5.2], [2.252, 0.192, 7.254], [2.692, 1.472, 5.027], [4.458, 0.77, 8.462], [8.807, 7.499, 6.346], [10.143, 7.243, 7.21], [4.354, 6.725, 5.273], [2.228, 8.326, 11.79], [9.711, 5.876, 9.419], [6.731, 2.513, 9.568], [9.003, 0.622, 7.93], [7.481, 0.161, 7.5], [4.362, 9.326, 12.99], [4.089, 4.991, 25.565], [5.239, 3.24, 25.989], [8.265, 8.721, 21.871], [5.579, 3.304, 20.391], [8.74, 2.23, 18.115], [0.5, 10.295, 20.53], [10.489, 3.25, 25.993], [1.523, 10.027, 22.272], [7.038, 4.983, 20.368], [9.356, 3.053, 21.914], [2.797, 3.248, 25.94], [1.756, 3.362, 22.394], [5.56, 4.991, 24.176], [3.354, 8.146, 17.616], [9.962, 5.498, 21.262], [5.559, 8.493, 24.173], [10.486, 10.249, 25.988], [7.711, 9.66, 18.464], [8.044, 10.247, 25.939], [8.086, 8.497, 23.982], [5.56, 1.494, 24.171], [5.712, 9.244, 15.563], [2.794, 10.244, 25.936], [9.402, 0.003, 21.739], [7.813, 4.033, 17.512], [2.838, 1.5, 23.981], [4.392, 6.84, 22.112], [2.837, 8.498, 23.976], [2.116, 7.396, 20.006], [5.236, 10.243, 25.986], [5.234, 6.741, 25.988], [4.513, 5.125, 20.314], [5.78, 6.691, 20.54], [1.425, 10.249, 24.463], [3.226, 1.466, 21.734], [8.088, 4.995, 23.984], [10.485, 6.746, 25.989], [8.424, 8.618, 14.286], [8.043, 6.75, 25.939], [6.984, 10.214, 22.317], [6.678, 3.244, 24.464], [7.98, 1.494, 21.846], [1.428, 3.25, 24.465], [4.546, 8.36, 20.139], [7.231, 6.812, 22.203], [8.089, 1.499, 23.982], [9.598, 1.988, 16.384], [8.046, 3.247, 25.94], [3.14, 5.091, 21.888], [4.087, 8.492, 25.562], [9.337, 8.496, 25.567], [8.195, 4.812, 21.923], [6.674, 6.743, 24.464], [9.34, 4.996, 25.568], [2.793, 6.748, 25.932], [4.092, 1.493, 25.564], [1.734, 6.739, 22.339], [0.49, 3.424, 20.796], [6.676, 10.245, 24.463], [0.309, 8.498, 24.177], [4.2, 3.257, 21.979], [7.375, 2.039, 20.037], [2.428, 9.661, 19.916], [10.137, 6.642, 15.295], [9.341, 1.498, 25.568], [3.168, 8.564, 21.851], [0.31, 1.502, 24.177], [2.838, 4.993, 23.979], [1.423, 6.747, 24.46], [5.446, 3.307, 18.37], [1.409, 1.587, 20.544], [0.309, 4.997, 24.175], [6.07, 6.381, 18.345], [0.047, 7.2, 12.541], [9.801, 3.799, 14.43], [6.835, 3.226, 22.337], [7.584, 2.257, 14.818], [0.604, 6.642, 20.261], [0.229, 5.388, 13.536], [5.162, 1.956, 15.795], [10.446, 6.467, 18.738], [7.19, 0.915, 17.591], [0.168, 9.298, 15.574], [3.395, 0.386, 17.882], [2.16, 1.479, 9.579], [9.382, 0.178, 19.023], [10.116, 3.177, 19.076], [4.287, 8.837, 14.738], [7.509, 6.289, 16.026], [9.414, 8.204, 15.56], [3.807, 9.331, 18.674], [5.834, 2.602, 14.156], [0.401, 8.091, 9.89], [1.712, 4.987, 20.317], [4.106, 10.249, 22.175], [8.532, 8.48, 17.129], [4.468, 1.589, 20.083], [10.179, 8.209, 20.836], [5.378, 4.764, 16.112], [6.392, 4.048, 13.498], [5.206, 1.488, 17.732], [2.999, 9.671, 15.412], [5.566, 9.8, 18.358], [7.378, 8.451, 20.083], [6.642, 5.293, 17.075]]}, "structure_after_r2SCAN": {"cell_angstrom": [10.5, 10.5, 31.0], "elements": "O O O O O Si Si Si Si O Si Si O O O O O O O O Si Si O O Si Si O O O O Si O O Si Si O O Si O O Si Si Si Si O Si O O O O O O Si Si O O O Si O O O O O Si O O O O O Si O O Hf O Hf Hf Hf Hf O O O O O O O O O O O Hf O O O O O O O O O O O O O O Hf Hf Hf O O O O O Hf Hf Hf O O O O O Hf Hf Hf Hf Hf Hf O Hf O Hf Hf O O O O O Hf Hf O O Hf O O O O O O O O Tc Zr O O O O O O O O Tc O Tc Tc Tc O O O O O O O O Zr O O O Tc", "tags": "011010011110010011100101011000111100001111111011100001110000000000111001221111211121211221222121121212211212212121211212122122221122111121222112111111111111111111111111111111111", "positions_angstrom": [[1.5, 6.109, 8.341], [0.64, 3.581, 9.605], [10.397, 9.886, 11.876], [9.453, 1.032, 5.015], [10.495, 4.881, 11.656], [4.208, 8.184, 6.02], [9.647, 2.476, 5.809], [9.989, 4.578, 10.183], [0.604, 8.439, 11.502], [3.915, 9.702, 10.42], [7.179, 4.128, 9.306], [3.072, 6.487, 8.208], [7.533, 4.379, 7.711], [8.5, 4.008, 10.232], [8.498, 3.562, 5.396], [2.8, 2.696, 7.334], [4.282, 7.32, 14.846], [9.806, 1.26, 13.85], [4.948, 7.44, 11.463], [9.347, 2.106, 7.373], [7.524, 4.675, 6.124], [1.472, 2.556, 10.57], [7.769, 8.031, 7.453], [2.647, 3.192, 11.476], [6.704, 9.218, 7.483], [0.189, 6.983, 8.71], [6.005, 1.211, 13.363], [3.265, 4.152, 5.249], [8.193, 6.123, 5.74], [9.105, 8.671, 5.213], [9.32, 2.523, 14.785], [4.153, 3.152, 13.723], [8.844, 0.733, 9.513], [7.556, 1.337, 10.369], [9.963, 10.041, 5.526], [0.976, 9.902, 5.006], [5.645, 8.907, 6.298], [2.952, 1.328, 8.198], [6.272, 0.368, 10.54], [0.43, 1.868, 11.562], [4.876, 5.982, 10.693], [3.818, 8.622, 11.595], [9.856, 0.897, 12.258], [3.348, 4.08, 12.638], [4.455, 4.95, 11.848], [2.338, 2.895, 5.777], [8.34, 1.35, 11.79], [3.654, 6.373, 9.7], [6.128, 5.275, 9.879], [3.351, 7.867, 7.373], [0.69, 3.065, 5.645], [9.98, 10.101, 7.148], [4.397, 5.188, 5.888], [5.13, 10.283, 9.567], [5.85, 9.044, 8.829], [2.272, 4.989, 13.419], [5.934, 4.643, 5.684], [2.359, 10.478, 5.622], [3.961, 5.355, 7.456], [3.424, 9.337, 5.2], [2.252, 0.192, 7.254], [2.692, 1.472, 5.027], [4.458, 0.77, 8.462], [8.807, 7.499, 6.346], [10.143, 7.243, 7.21], [4.354, 6.725, 5.273], [2.24, 8.33, 11.742], [9.694, 5.919, 9.354], [6.752, 2.57, 9.599], [9.003, 0.622, 7.93], [7.481, 0.161, 7.5], [4.299, 9.432, 12.949], [4.925, 5.163, 25.411], [6.075, 3.412, 25.836], [9.08, 8.873, 21.713], [6.404, 3.475, 20.332], [8.926, 2.875, 17.885], [1.305, 10.445, 20.374], [11.325, 3.422, 25.84], [2.417, 10.292, 22.15], [7.875, 5.15, 20.19], [10.192, 3.187, 21.816], [3.633, 3.42, 25.786], [2.549, 3.486, 22.207], [6.395, 5.164, 24.022], [4.268, 8.219, 17.449], [10.822, 5.563, 21.172], [6.394, 8.665, 24.019], [11.321, 10.421, 25.834], [8.572, 9.839, 18.356], [8.879, 10.42, 25.785], [8.921, 8.669, 23.828], [6.396, 1.667, 24.017], [5.85, 9.567, 15.378], [3.63, 10.417, 25.782], [10.256, 0.131, 21.641], [8.554, 4.79, 17.084], [3.674, 1.672, 23.827], [5.235, 6.984, 21.994], [3.672, 8.671, 23.822], [2.81, 7.366, 19.462], [6.072, 10.416, 25.832], [6.07, 6.914, 25.834], [5.33, 5.259, 20.182], [6.607, 6.85, 20.432], [2.26, 10.422, 24.309], [3.95, 1.671, 21.596], [8.923, 5.168, 23.83], [11.321, 6.918, 25.836], [8.543, 8.771, 14.041], [8.878, 6.922, 25.785], [7.819, 10.362, 22.175], [7.514, 3.416, 24.31], [8.862, 1.632, 21.731], [2.263, 3.422, 24.311], [5.291, 8.445, 20.018], [8.085, 6.959, 22.072], [8.925, 1.671, 23.829], [9.929, 2.351, 16.301], [8.882, 3.419, 25.786], [3.923, 5.252, 21.713], [4.923, 8.665, 25.408], [10.173, 8.669, 25.413], [9.033, 4.964, 21.764], [7.509, 6.916, 24.31], [10.176, 5.168, 25.414], [3.629, 6.921, 25.778], [4.928, 1.666, 25.41], [2.612, 6.95, 22.087], [1.241, 3.578, 20.569], [7.511, 10.417, 24.31], [1.144, 8.671, 24.023], [5.02, 3.393, 21.865], [8.11, 2.126, 19.99], [3.167, 9.606, 19.826], [10.291, 6.716, 15.178], [10.177, 1.671, 25.414], [4.038, 8.778, 21.729], [1.146, 1.674, 24.023], [3.674, 5.166, 23.825], [2.258, 6.92, 24.306], [6.691, 3.437, 18.228], [2.185, 1.74, 20.307], [1.144, 5.17, 24.021], [6.682, 6.719, 18.253], [0.027, 7.36, 12.538], [9.848, 3.941, 14.192], [7.651, 3.396, 22.183], [7.685, 2.521, 15.025], [1.356, 6.791, 20.082], [0.36, 5.466, 13.447], [5.352, 2.266, 15.96], [10.885, 6.577, 18.728], [7.894, 1.071, 17.598], [0.554, 9.334, 14.817], [4.008, 0.396, 17.797], [2.161, 1.472, 9.585], [10.265, -0.026, 18.97], [10.42, 3.283, 19.109], [4.401, 8.994, 14.699], [7.626, 6.884, 15.732], [9.74, 8.361, 15.126], [4.59, 9.429, 18.541], [5.933, 2.661, 14.182], [0.405, 8.14, 9.858], [2.498, 5.104, 20.13], [4.956, 10.5, 21.921], [9.191, 8.816, 16.807], [5.158, 1.924, 19.771], [11.045, 8.299, 20.799], [5.83, 5.06, 16.061], [6.584, 3.853, 13.199], [5.903, 1.668, 17.761], [3.082, 9.7, 15.457], [6.302, 9.931, 18.273], [8.16, 8.579, 19.955], [7.089, 5.768, 16.833]]}, "run_times": ["melt and quench of 2 cells with the learned potential PET-MAD, 64 runs (177 atoms): 2,389 to 5,946 s each on 4 vCPUs (AMD EPYC, Intel Xeon).", "r²SCAN relaxation, 128 runs (177 atoms): 175 to 1,146 s each on 16 vCPUs (AMD EPYC, Intel Xeon).", "HSE06 single point, 2 runs (177 atoms): 829 to 1,433 s each on 16 vCPUs (AMD EPYC, Intel Xeon)."]}